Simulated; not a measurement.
{"formula": "VMo", "space_group": "Imma", "property": "optical response and colour of a metal", "method": {"name": "r²SCAN", "program": "dft", "known_error": "In our tests on 21 metals, its reflectance near 633 nm missed the measured one by 4 percentage points in the median, but by 19 to 28 in copper, TiN and AuAl₂, and in an earlier test by 38 in VN."}, "notes": ["The spectrum is that of independent particles, without local fields or spin–orbit coupling. The free electrons' damping isn't calculated, but taken as 0.1 eV. The transitions between bands are smeared by 0.1 eV, and their lifetimes, which would smooth peaks and dips, are left out.", "A reflectance is a flat surface's at normal incidence, and the colour is that of its mirror reflection in daylight. They and ε are means over polarisations. The film is free-standing and has that mean ε, and the sunlight is AM1.5G. The sphere is far smaller than the wavelength, and a value for a range is a mean over photon energy. The dip is the lowest clear local minimum from 390 to 750 nm, and its place is only rough.", "The lowest plasmon is taken as the first energy at which ε₁ rises through zero with an ε₂ under 2, or under 5 if that zero is sharp. The strongest peak of energy loss can lie far higher. Over 8 eV ε₁ often grazes zero, so the plasmon can be many eV wide, and another zero could have counted. Its energy hasn't been tested against measurement."], "structure": {"cell": {"a": 3.066, "b": 4.261, "c": 8.789}, "sites": [["V", "4e", 0, 0.25, 0.1227], ["Mo", "4e", 0, 0.25, 0.6262]], "relaxed_in": "r²SCAN", "starting_structure": "a calculated one from the Alexandria database"}, "values": {"unscreened_plasma_energy_of_free_electrons_eV": 6.56, "least_unscreened_plasma_energy_over_polarisations_eV": 5.85, "polarisation_of_plasmon_and_onset": "along a", "lowest_plasmon_eV": 11.11, "interband_onset_eV": null, "reflectance_percent": {"450 nm": 58, "550 nm": 61, "633 nm": 60, "650 nm": 61}, "permittivity_at_633_nm": {"ε1": -1.3, "ε2": 29}, "dip_in_reflectance": {"wavelength_nm": 400, "reflectance_percent": 54}, "interband_ε2": {"0.5 eV": 88, "0.75 eV": 73, "1 eV": 49, "1.25 eV": 39, "1.5 eV": 32, "2 eV": 28, "3 eV": 21, "5 eV": 17}, "plasmonic_quality_−ε1/ε2_at_633_nm": 0.04, "colour_CIELAB": {"L*": 82, "a*": -2, "b*": 2, "C*": 3}, "sunlight_absorbed_by_an_opaque_piece_percent": 33, "daylight_through_a_10_nm_film_percent": 14, "width_of_hyperbolic_range_eV": 0.0, "absorption_of_a_small_sphere_in_water_um2_per_um3": {"400 to 700 nm": 10, "700 to 1350 nm": 3.6}, "mean_interband_ε2_from_800_to_2500_nm": 54}, "ground_state": {"method": "r²SCAN", "program": "dft", "energy_above_hull_meV_per_atom": 0, "magnetic_order": "none"}, "notes_on_the_results": {"notes": ["The free electrons' plasma energy is 6.56 eV (7.1 along a, 6.7 along b and 5.9 along c). The plasmon is given for light polarised along a, where the crystal conducts best. That polarisation's ε₁ first rises through zero at 3.03 eV, but with an ε₂ of 21 that is too damped to count as a plasmon. The lowest zero that is sharp, or has little loss, is the plasmon at 11.11 eV.", "For light polarised along a, the ε₂ of the transitions between bands is already over 1 at 0.3 eV, the lowest energy that is looked at, so no onset is given. A clear window, in which it stays under 1 just above the plasmon, is looked for only where the plasmon lies under 5 eV.", "At 633 nm, depending on the polarisation, it reflects 62% along a, 60% along b and 58% along c, a contrast of 3 points by the unrounded values.", "The absorption of a small sphere of it in water has no strong, clear peak between 0.5 and 5 eV, but rises to 24 μm² per μm³ by 5 eV. The sphere's plasmon needs ε₁ near −3.5 and a small ε₂.", "From 2.00 eV to 2.28 eV, ε₁ is negative for one polarisation and positive for another, and that is the widest of several such stretches. But to count as hyperbolic it has to be larger in size than ε₂ in both, and no such range is 0.05 eV wide. Within that stretch it comes nearest at 2.04 eV, where ε is −1.3 + 30i along a, −0.48 + 30i along b and 1.2 + 26i along c."]}, "run_times": {"this_property": ["r²SCAN single point with independent-particle optics (4 atoms, 1,080 k-points, 67 bands, k·p interpolation between the k-points): 97 s on 4 vCPUs (Intel Xeon)."]}}